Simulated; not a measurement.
{"formula": "YScPd2Ga2", "space_group": "P-3m1", "property": "orbital make-up of the electronic states", "method": {"name": "r²SCAN, with Löwdin's projections of the states", "program": "our DFT code", "known_error": "In our tests on 61 crystals, our DFT code and VASP agreed within 0.05 eV on a centre and 1 point on a share nine times in ten, but another choice of orbitals often changes a share by 10 to 60% of itself, and typically moves a centre by 0.1 eV, or by 0.3 for an early metal's d and 0.7 for a metal's p."}, "notes": ["Our DFT code projects the states on free atoms' orbitals, made orthogonal by Löwdin's method, and our own script averages over energy, so counts and shares are approximate.", "A shell's centre is the mean energy of the middle 80% of its filled states, over all its element's atoms, and its marks are the means around their 10% and 90% points. Its count includes its share of the bonds, so a formally empty shell has one too.", "Energies are from the Fermi level, and states are counted down to −12 eV, or −17 for Y 4d, Sc 3d, Ga 4s and Ga 4p. A shell may have gaps between its marks, so its centre is a mean and needn't be a level. Weight in a distant band can pull a mark far out, and the centre too.", "Densities of states are of both spins, and are converged to about 5%, except beside narrow peaks and in dips. Those at the Fermi level are averaged over about 0.1 eV, so beside a steep edge they take in its tail.", "The rest of the states lies in shells that aren't named, such as most elements' outer s, or in no orbital, as between the atoms. Most metals' empty p shells aren't projected on, so their neighbours' counts and shares take in part of that weight.", "The d shells of Y and Sc are wide enough to take in part of the neighbours' states, so their weight in the filled states and at the Fermi level can be too high."], "structure": {"cell": {"a": 4.413, "c": 6.626}, "sites": [["Y", "1a", 0, 0, 0], ["Sc", "1b", 0, 0, 0.5], ["Pd", "2d", "1/3", "2/3", 0.2832], ["Ga", "2d", "1/3", "2/3", 0.7182]], "relaxed_in": "r²SCAN", "starting_structure": "a calculated one from the Alexandria database"}, "values": {"filled_shells": {"Y 4d": {"electrons_per_atom": 1.9, "centre_eV": -2.31, "lower_mark_eV": -6.1, "upper_mark_eV": -0.3}, "Sc 3d": {"electrons_per_atom": 1.8, "centre_eV": -2.08, "lower_mark_eV": -5.7, "upper_mark_eV": -0.2}, "Pd 4d": {"electrons_per_atom": 9.2, "centre_eV": -3.46, "lower_mark_eV": -4.5, "upper_mark_eV": -2.3}, "Ga 4s": {"electrons_per_atom": 1.2, "centre_eV": -6.54, "lower_mark_eV": -8.0, "upper_mark_eV": -1.9}, "Ga 4p": {"electrons_per_atom": 2.4, "centre_eV": -2.38, "lower_mark_eV": -4.8, "upper_mark_eV": -0.3}}, "states_at_the_fermi_level_per_eV_per_atom": 0.52, "mean_states_per_eV_per_atom_in_ranges_from_the_fermi_level": {"−1.5 to 0 eV": 0.54, "−0.3 to 0 eV": 0.59, "0 to 0.3 eV": 0.48, "0 to 1.5 eV": 0.58}, "shares_at_the_fermi_level_percent": {"Ga 4p": 39, "Sc 3d": 22, "Y 4d": 18, "Pd 4d": 13, "Ga 4s": 1, "the rest": 6}, "states_at_the_fermi_level_per_eV_per_atom_of_its_element": {"Y 4d": 0.57, "Sc 3d": 0.68, "Pd 4d": 0.21, "Ga 4s": 0.023, "Ga 4p": 0.6}}, "ground_state": {"method": "r²SCAN", "program": "our DFT code", "energy_above_hull_meV_per_atom": 8, "magnetic_order": "none"}, "notes_on_the_results": {"notes": ["Within 1.5 eV of the Fermi level the density of states, per eV and atom and averaged over about 0.1 eV, is highest (0.89) at +1.15 eV. Within 1.5 eV of the Fermi level it is lowest (0.35) at the lower end of that range."]}, "run_times": {"this_property": ["Our DFT code, r²SCAN single point with density of states (6 atoms, 486 k-points, 2,890-point k-mesh for the density of states): 11 s on 16 vCPUs (AMD EPYC)."]}}